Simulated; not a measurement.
{"formula": "YV2Si2", "space_group": "I4/mmm", "property": "electric field gradients and quadrupole couplings", "method": {"name": "r²SCAN", "program": "dft", "known_error": "In our tests on 74 crystals, none a known magnet or with a U, 83 quadrupole couplings lay typically 10% from the measured ones, but small ones can be far off, and in four salts with nearly degenerate d orbitals Fe's Mössbauer splittings were mostly 1.6 to 3 times too large."}, "notes": ["The gradients are for atoms at rest. Vzz is the tensor's principal value of largest size. A coupling is the size of eQVzz/h, for the isotope's tabulated quadrupole moment Q (Stone, IAEA, INDC(NDS)-0833, 2021).", "The gradients are those of the magnetic state, whose order, uneven filling of the orbitals or slight distortion can give a site a gradient or an asymmetry that the structure's symmetry forbids. Where it makes a site's atoms differ, the largest is given. An NQR line leaves out the hyperfine field of that order, which would split it."], "caution": "Some of these results are doubtful; see the notes after them.", "structure": {"cell": {"a": 3.858, "c": 11.189}, "sites": [["Y", "2a", 0, 0, 0], ["V", "4d", 0, 0.5, 0.25], ["Si", "4e", 0, 0, 0.3917]], "relaxed_in": "r²SCAN", "starting_structure": "a calculated one from the Alexandria database"}, "values": {"sites": {"Y": {"Vzz_1e21_V_per_m2": -4.8, "asymmetry": 0.0}, "V": {"Vzz_1e21_V_per_m2": 0.81, "asymmetry": 0.0, "Vzz_axis": "along c", "isotope": "51V", "quadrupole_coupling_size_MHz": 1.02, "highest_NQR_line_MHz": 0.219}, "Si": {"Vzz_1e21_V_per_m2": 1.86, "asymmetry": 0.0}}}, "ground_state": {"method": "r²SCAN", "program": "dft", "energy_above_hull_meV_per_atom": 37, "magnetic_order": "antiferromagnetic"}, "notes_on_the_results": {"notes": ["By Löwdin's projections, V's d orbitals hold 3.99 electrons, and dxy + dx²−y² − (dxz + dyz)/2 − dz² is +0.03, with z along the axis of Vzz. These counts move charge from anions to cations, so they compare only between sites with like neighbours, and to about 0.03 electron. A positive imbalance makes Vzz more positive, but uneven p orbitals, which aren't counted, often outweigh it.", "At Y and Si, a coarser mesh of k-points may change the gradient by up to a quarter, or by 0.04 × 10²¹ V/m² where it is small.", "The remaining notes are on the crystal's structure and ground state.", "Only some starts reach its moments, and DFT often gives such a metal moments that the real one lacks, so this one's may not be real."]}, "run_times": {"this_property": ["r²SCAN single point with electric field gradients (5 atoms, 4,500 k-points, spin-polarised): 55 s on 16 vCPUs (AMD EPYC).", "r²SCAN single point with electric field gradients (5 atoms, 2,304 k-points, spin-polarised): 72 s on 4 vCPUs (AMD EPYC).", "r²SCAN single point (5 atoms, 972 k-points, spin-polarised): 31 s on 4 vCPUs (AMD EPYC).", "Together these used 22 vCPU-minutes."]}}